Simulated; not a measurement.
{"formula": "VIr2Al8", "space_group": "Immm", "property": "orbital make-up of the electronic states", "method": {"name": "r²SCAN, with Löwdin's projections of the states", "program": "our DFT code", "known_error": "In our tests on 61 crystals, our DFT code and VASP agreed within 0.05 eV on a centre and 1 point on a share nine times in ten, but another choice of orbitals often changes a share by 10 to 60% of itself, and typically moves a centre by 0.1 eV, or by 0.3 for an early metal's d and 0.7 for a metal's p."}, "notes": ["Our DFT code projects the states on free atoms' orbitals, made orthogonal by Löwdin's method, and our own script averages over energy, so counts and shares are approximate.", "A shell's centre is the mean energy of the middle 80% of its filled states, over all its element's atoms, and its marks are the means around their 10% and 90% points. Its count includes its share of the bonds, so a formally empty shell has one too.", "Energies are from the Fermi level, and states are counted down to −12 eV, or −17 for V 3d and Al 3p. A shell may have gaps between its marks, so its centre is a mean and needn't be a level. Weight in a distant band can pull a mark far out, and the centre too.", "Densities of states are of both spins, and are converged to about 5%, except beside narrow peaks and in dips. Those at the Fermi level are averaged over about 0.1 eV, so beside a steep edge they take in its tail.", "The rest of the states lies in shells that aren't named, such as most elements' outer s, or in no orbital, as between the atoms. Most metals' empty p shells aren't projected on, so their neighbours' counts and shares take in part of that weight.", "These states are calculated without spin–orbit coupling, which would split Ir 5d."], "values": {"filled_shells": {"V 3d": {"electrons_per_atom": 4.2, "centre_eV": -1.54, "lower_mark_eV": -4.1, "upper_mark_eV": -0.5}, "Ir 5d": {"electrons_per_atom": 8.2, "centre_eV": -3.69, "lower_mark_eV": -5.8, "upper_mark_eV": -1.7}, "Al 3p": {"electrons_per_atom": 2.2, "centre_eV": -4.35, "lower_mark_eV": -8.6, "upper_mark_eV": -1.1}}, "states_at_the_fermi_level_per_eV_per_atom": 0.14, "mean_states_per_eV_per_atom_in_ranges_from_the_fermi_level": {"−1.5 to 0 eV": 0.42, "−0.3 to 0 eV": 0.19, "0 to 0.3 eV": 0.12, "0 to 1.5 eV": 0.32}, "shares_at_the_fermi_level_percent": {"Al 3p": 43, "V 3d": 29, "Ir 5d": 18, "the rest": 10}, "states_at_the_fermi_level_per_eV_per_atom_of_its_element": {"V 3d": 0.46, "Ir 5d": 0.14, "Al 3p": 0.084}}, "structure": {"cell": {"a": 3.962, "b": 7.46, "c": 11.116}, "sites": [["V", "2a", 0, 0, 0], ["Ir", "4i", 0, 0, 0.3001], ["Al", "4h", 0, 0.1901, 0.5], ["Al", "4j", 0.5, 0, 0.1522], ["Al", "8l", 0, 0.2762, 0.1585]], "relaxed_in": "r²SCAN", "starting_structure": "a calculated one from the Alexandria database"}, "ground_state": {"method": "r²SCAN", "program": "our DFT code", "energy_above_hull_meV_per_atom": 10, "magnetic_order": "none"}, "notes_on_the_results": {"notes": ["Within 1.5 eV of the Fermi level the density of states, per eV and atom and averaged over about 0.1 eV, is highest (0.65) at +0.70 eV. It stays above half of that from +0.58 to +0.88 eV. Within 1.5 eV of the Fermi level it is lowest (0.11) at +0.15 eV."]}, "run_times": {"this_property": ["Our DFT code, r²SCAN single point with density of states (11 atoms, 10×10×10 k-mesh, 19×19×19 k-mesh for the density of states): 45 s on 16 vCPUs (AMD EPYC)."]}}